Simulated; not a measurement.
{"series": "Monolayers with Mo on the site of a cation beside O on the site of an anion", "what_changes": "the host", "about": "These values are gathered from the members' own records, and the series may have further members that aren't given here. A pair of members is compared in the methods that have both. The methods disagree on it if two put it in opposite orders, each by more than any stated margin, and it's otherwise too close to tell if one is within that margin. Signs are counted likewise. A percentage is null where the mean size is within the margin. Agreement between methods doesn't show that they're right.", "quantities": [{"quantity": "the neutral defect's formation energy, with every element from its own phase, in eV", "methods_and_checks": ["Plane-wave DFT, of single defects or pairs in free-standing monolayers, in cells of 72 to 252 sites at Γ, with no spin–orbit coupling. Each charge's lowest shape and spin was searched for, and charged cells are corrected to a lone defect. HSE06, r²SCAN+rVV10 and rev-vdW-DF2 are relaxed on their own lattices. The screened hybrid, whose exact exchange follows the sheet's screening, is a single point on HSE06's structure. X_Y is X on a site of Y, v a vacancy, ad an adatom and i an interstitial. The levels missed their lab check, by about 15% of the gap against 12 that were measured on substrates, and ordered those no better than chance. HSE06's type of doping was right in 24 of 26 cases. No formation energy was checked against a measurement."], "members": [{"member": "Mo_W–O_Se in WSe₂", "HSE06": -1.68, "r²SCAN+rVV10": -2.14, "rev-vdW-DF2": -2.16}, {"member": "Mo_Hf–O_S in HfS₂", "HSE06": 1.98, "r²SCAN+rVV10": 1.83, "rev-vdW-DF2": 1.7}], "agreement": {"margin": 0.1, "all methods": {"on_each_member's_sign": {"agree": 2, "disagree": 0}, "on_each_pair's_order": {"agree": 1, "disagree": 0}}, "r²SCAN+rVV10 against HSE06": {"on_each_member's_sign": {"agree": 2, "disagree": 0}, "on_each_pair's_order": {"agree": 1, "disagree": 0}, "mean_difference": -0.305, "mean_absolute_difference_as_percent_of_the_mean_size": 16.7, "mean_absolute_difference_in_changes_between_members_as_percent_of_their_mean_size": 8.5}, "rev-vdW-DF2 against HSE06": {"on_each_member's_sign": {"agree": 2, "disagree": 0}, "on_each_pair's_order": {"agree": 1, "disagree": 0}, "mean_difference": -0.38, "mean_absolute_difference_as_percent_of_the_mean_size": 20.8, "mean_absolute_difference_in_changes_between_members_as_percent_of_their_mean_size": 5.5}}}, {"quantity": "the (0/-1) level, in eV above the middle of each method's own gap", "methods_and_checks": ["Plane-wave DFT, of single defects or pairs in free-standing monolayers, in cells of 72 to 252 sites at Γ, with no spin–orbit coupling. Each charge's lowest shape and spin was searched for, and charged cells are corrected to a lone defect. HSE06, r²SCAN+rVV10 and rev-vdW-DF2 are relaxed on their own lattices. The screened hybrid, whose exact exchange follows the sheet's screening, is a single point on HSE06's structure. X_Y is X on a site of Y, v a vacancy, ad an adatom and i an interstitial. The levels missed their lab check, by about 15% of the gap against 12 that were measured on substrates, and ordered those no better than chance. HSE06's type of doping was right in 24 of 26 cases. No formation energy was checked against a measurement."], "members": [{"member": "Mo_W–O_Se in WSe₂", "note": "HSE06's gap is 2.08 eV.", "HSE06": 1.14, "screened hybrid": 1.17}, {"member": "Mo_Hf–O_S in HfS₂", "note": "HSE06's gap is 2.18 eV.", "HSE06": -0.08, "screened hybrid": -0.14, "r²SCAN+rVV10": -0.06, "rev-vdW-DF2": 0.1}], "agreement": {"margin": 0.1, "all methods": {"on_each_member's_sign": {"agree": 1, "disagree": 0, "too_close_to_tell": 1}, "on_each_pair's_order": {"agree": 1, "disagree": 0}}, "screened hybrid against HSE06": {"on_each_member's_sign": {"agree": 1, "disagree": 0, "too_close_to_tell": 1}, "on_each_pair's_order": {"agree": 1, "disagree": 0}, "mean_difference": -0.015, "mean_absolute_difference_as_percent_of_the_mean_size": 7.4, "mean_absolute_difference_in_changes_between_members_as_percent_of_their_mean_size": 7.4}}}]}